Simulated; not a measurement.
{"formula": "Sc5GaSi2", "space_group": "I4/mcm", "property": "electric field gradients and quadrupole couplings", "method": {"name": "r²SCAN", "program": "dft", "known_error": "In our tests on 74 crystals, none a known magnet or with a U, 83 quadrupole couplings lay typically 10% from the measured ones, but small ones can be far off, and in four salts with nearly degenerate d orbitals Fe's Mössbauer splittings were mostly 1.6 to 3 times too large."}, "notes": ["The gradients are for atoms at rest. Vzz is the tensor's principal value of largest size. A coupling is the size of eQVzz/h, for the isotope's tabulated quadrupole moment Q (Stone, IAEA, INDC(NDS)-0833, 2021). A site's number counts its element's sites in the structure's order.", "The gradients are those of the magnetic state, whose order, uneven filling of the orbitals or slight distortion can give a site a gradient or an asymmetry that the structure's symmetry forbids. Where it makes a site's atoms differ, the largest is given. An NQR line leaves out the hyperfine field of that order, which would split it."], "caution": "Some of these results are doubtful; see the notes after them.", "values": {"sites": {"Sc1": {"Vzz_1e21_V_per_m2": 4.95, "asymmetry": 0.0, "isotope": "45Sc", "quadrupole_coupling_size_MHz": 26.3, "highest_NQR_line_MHz": 5.64}, "Sc2": {"Vzz_1e21_V_per_m2": 0.32, "asymmetry": 0.12, "isotope": "45Sc", "quadrupole_coupling_size_MHz": 1.71, "highest_NQR_line_MHz": 0.366}, "Ga": {"Vzz_1e21_V_per_m2": 0.84, "asymmetry": 0.0, "Vzz_axis": "along c (towards a neighbouring Sc)", "isotope": "69Ga", "quadrupole_coupling_size_MHz": 3.47, "highest_NQR_line_MHz": 1.74}, "Si": {"Vzz_1e21_V_per_m2": 2.58, "asymmetry": 0.33}}}, "structure": {"cell": {"a": 7.091, "c": 12.735}, "sites": [["Sc", "4c", 0, 0, 0], ["Sc", "16l", 0.1685, 0.6685, 0.1437], ["Ga", "4a", 0, 0, 0.25], ["Si", "8h", 0.3727, 0.8727, 0]], "relaxed_in": "r²SCAN", "starting_structure": "a calculated one from the Alexandria database"}, "ground_state": {"method": "r²SCAN", "program": "dft", "energy_above_hull_meV_per_atom": 29, "magnetic_order": "ferromagnetic", "kind_of_order_is_decided_in_this_method": false}, "notes_on_the_results": {"notes": ["By Löwdin's projections, Ga's p orbital along the axis of Vzz holds 1.04 electrons, and the two across it 1.05 each on average. These counts move charge from anions to cations, so they compare only between sites with like neighbours, and to about 0.03 electron. In our tests an imbalance of under 0.2 electron followed the gradient poorly.", "At Sc1, Sc2 and Si, a coarser mesh of k-points may change the gradient by up to a quarter, or by 0.04 × 10²¹ V/m² where it is small.", "The remaining notes are on the crystal's structure and ground state.", "The magnetic order is undecided, since a rougher run with opposed spins, which are slight within the atomic spheres, ended near or below parallel spins and wasn't followed up. DFT often gives a metal weak moments that the real one lacks, so this one's may not be real."]}, "run_times": {"this_property": ["r²SCAN single point with electric field gradients, 2 runs (16 atoms, spin-polarised): 27 s (288 k-points) and 48 s (600 k-points) on 16 vCPUs (AMD EPYC).", "r²SCAN single point (16 atoms, 288 k-points, spin-polarised): 38 s on 16 vCPUs (AMD EPYC).", "Together these used 30 vCPU-minutes."]}}